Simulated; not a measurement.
{"series": "V on Ti's site in different crystals", "what_changes": "the host, in order of its band gap", "about": "These values are gathered from the members' own records, and the series may have further members that aren't given here. A pair of members is compared in the methods that have both. The methods disagree on it if two put it in opposite orders, each by more than any stated margin, and it's otherwise too close to tell if one is within that margin. Signs are counted likewise. A percentage is null where the mean size is within the margin. Agreement between methods doesn't show that they're right.", "quantities": [{"quantity": "the donor level, at which it stops being positive, in eV below the conduction-band bottom", "methods_and_checks": ["Each member is one guest atom in a supercell at one k-point, corrected for the cell's size, and usually by a larger cell in r²SCAN, which in narrow gaps has four. With VASP its structures were searched for in PBEsol and relaxed in r²SCAN, with rVV10 where that is named. The hybrids HSE06 and DD-RSH-CAM, in our DFT code, start mainly from those and from each other's, and r²SCAN's levels are set against HSE06's band edges, so the three aren't independent. Spin–orbit coupling is left out. Where an element has several sites, members may be on different ones. A value that isn't settled is left out, and the members' own records have further doubts. On 104 measured levels r²SCAN was 14% of the gap off on average, which passed our mark. It missed on 3d metals on a site and in Ge. On 105 measured levels HSE06 was 13% of the gap off on average, which passed our mark. It missed on 3d metals on a site, on interstitials and in Ge. On 98 measured levels DD-RSH-CAM was 16% of the gap off on average, which passed our mark. It missed on 3d metals on a site, on interstitials, in Ge, on single acceptors, on interstitial hydrogen and on 3d metals. The tests of the method as it's run here weren't blind: the calculation, and our rules for which values count, were refined after results on those cases had been seen, though nothing was fitted to them. In earlier blind tests against measurement, all three passed our mark on hydrogen and missed it on single donors, and r²SCAN passed it on 3d metals and missed it on single acceptors. A level in the gap is never negative, so the tally of signs says nothing here."], "members": [{"member": "PbTiO3 (P4mm)", "r²SCAN": 1.61, "HSE06": 2.07, "DD-RSH-CAM": 3.15}, {"member": "TiO2 (P4_2/mnm)", "note": "It was also given starting structures that our other runs suggested, which other members may have lacked.", "r²SCAN": 1.46, "HSE06": 1.76, "DD-RSH-CAM": 2.66}, {"member": "BaTiO3 (P4mm)", "note": "The host is probably unstable at 0 K.", "r²SCAN": 1.0, "HSE06": 1.37, "DD-RSH-CAM": 2.37}, {"member": "SrTiO3 (Pm-3m)", "note": "The host is probably unstable at 0 K. It was also given starting structures that our other runs suggested, which other members may have lacked.", "r²SCAN": 1.09, "HSE06": 1.47, "DD-RSH-CAM": 2.53}, {"member": "TiO2 (I4_1/amd)", "note": "It was also given starting structures that our other runs suggested, which other members may have lacked.", "r²SCAN": 1.14, "HSE06": 1.59, "DD-RSH-CAM": 2.73}, {"member": "BaTiO3 (R3m)", "r²SCAN": 1.44, "HSE06": 1.89, "DD-RSH-CAM": 2.9}, {"member": "Pb2ZrTiO6 (R3m)", "r²SCAN": 1.89, "HSE06": 2.39, "DD-RSH-CAM": 3.18}], "agreement": {"margin": 0.05, "all methods": {"on_each_member's_sign": {"agree": 7, "disagree": 0}, "on_each_pair's_order": {"agree": 17, "disagree": 1, "too_close_to_tell": 3}}, "HSE06 against r²SCAN": {"on_each_member's_sign": {"agree": 7, "disagree": 0}, "on_each_pair's_order": {"agree": 19, "disagree": 0, "too_close_to_tell": 2}, "mean_difference": 0.416, "mean_absolute_difference_as_percent_of_the_mean_size": 30.2, "mean_absolute_difference_in_changes_between_members_as_percent_of_their_mean_size": 21.1}, "DD-RSH-CAM against r²SCAN": {"on_each_member's_sign": {"agree": 7, "disagree": 0}, "on_each_pair's_order": {"agree": 17, "disagree": 1, "too_close_to_tell": 3}, "mean_difference": 1.41, "mean_absolute_difference_as_percent_of_the_mean_size": 102.7, "mean_absolute_difference_in_changes_between_members_as_percent_of_their_mean_size": 43.7}}}, {"quantity": "the acceptor level, at which it turns negative, in eV above the valence-band top", "methods_and_checks": ["Each member is one guest atom in a supercell at one k-point, corrected for the cell's size, and usually by a larger cell in r²SCAN, which in narrow gaps has four. With VASP its structures were searched for in PBEsol and relaxed in r²SCAN, with rVV10 where that is named. The hybrids HSE06 and DD-RSH-CAM, in our DFT code, start mainly from those and from each other's, and r²SCAN's levels are set against HSE06's band edges, so the three aren't independent. Spin–orbit coupling is left out. Where an element has several sites, members may be on different ones. A value that isn't settled is left out, and the members' own records have further doubts. On 104 measured levels r²SCAN was 14% of the gap off on average, which passed our mark. It missed on 3d metals on a site and in Ge. On 105 measured levels HSE06 was 13% of the gap off on average, which passed our mark. It missed on 3d metals on a site, on interstitials and in Ge. On 98 measured levels DD-RSH-CAM was 16% of the gap off on average, which passed our mark. It missed on 3d metals on a site, on interstitials, in Ge, on single acceptors, on interstitial hydrogen and on 3d metals. The tests of the method as it's run here weren't blind: the calculation, and our rules for which values count, were refined after results on those cases had been seen, though nothing was fitted to them. In earlier blind tests against measurement, all three passed our mark on hydrogen and missed it on single donors, and r²SCAN passed it on 3d metals and missed it on single acceptors. A level in the gap is never negative, so the tally of signs says nothing here."], "members": [{"member": "PbTiO3 (P4mm)", "note": "None is counted, though there may be one, in r²SCAN.", "HSE06": 2.37, "DD-RSH-CAM": 2.16}, {"member": "TiO2 (P4_2/mnm)", "note": "It was also given starting structures that our other runs suggested, which other members may have lacked.", "r²SCAN": 2.32, "HSE06": 2.21, "DD-RSH-CAM": 2.09}, {"member": "BaTiO3 (P4mm)", "note": "The host is probably unstable at 0 K.", "r²SCAN": 2.57, "HSE06": 2.36, "DD-RSH-CAM": 2.36}, {"member": "SrTiO3 (Pm-3m)", "note": "The host is probably unstable at 0 K. It was also given starting structures that our other runs suggested, which other members may have lacked.", "r²SCAN": 2.67, "HSE06": 2.44, "DD-RSH-CAM": 2.43}, {"member": "TiO2 (I4_1/amd)", "note": "It was also given starting structures that our other runs suggested, which other members may have lacked.", "r²SCAN": 3.0, "HSE06": 2.88, "DD-RSH-CAM": 2.96}, {"member": "BaTiO3 (R3m)", "r²SCAN": 2.79, "HSE06": 2.68, "DD-RSH-CAM": 2.72}, {"member": "Pb2ZrTiO6 (R3m)", "r²SCAN": 2.51, "HSE06": 2.22, "DD-RSH-CAM": 1.96}], "agreement": {"margin": 0.05, "all methods": {"on_each_member's_sign": {"agree": 7, "disagree": 0}, "on_each_pair's_order": {"agree": 19, "disagree": 1, "too_close_to_tell": 1}}, "DD-RSH-CAM against HSE06": {"on_each_member's_sign": {"agree": 7, "disagree": 0}, "on_each_pair's_order": {"agree": 19, "disagree": 0, "too_close_to_tell": 2}, "mean_difference": -0.0686, "mean_absolute_difference_as_percent_of_the_mean_size": 4.2, "mean_absolute_difference_in_changes_between_members_as_percent_of_their_mean_size": 54.5}, "r²SCAN against HSE06": {"on_each_member's_sign": {"agree": 6, "disagree": 0}, "on_each_pair's_order": {"agree": 14, "disagree": 0, "too_close_to_tell": 1}, "mean_difference": 0.178, "mean_absolute_difference_as_percent_of_the_mean_size": 7.2, "mean_absolute_difference_in_changes_between_members_as_percent_of_their_mean_size": 28.1}}}, {"quantity": "formation energy from the elements at 0 K, with the Fermi level in mid-gap, in eV", "methods_and_checks": ["The guest comes from its element at 0 K, and any atom that it replaces returns to its own, so no compound limits their chemical potentials. The Fermi level is in the middle of HSE06's gap, and each method has its own lowest charge there. The elements have r²SCAN's structures and magnetic orders in each method, but for weak moments and moves worth under 0.05 eV, and any change that r²SCAN found in a larger supercell is added in each. Unless it's noted otherwise, the r²SCAN and rev-vdW-DF2 values are VASP's, shifted by our DFT code's difference from it on single points in r²SCAN. The HSE06 value comes from the same code and supercells as its levels, with no dispersion forces. The rev-vdW-DF2 value comes from single points in VASP on r²SCAN's structures and spins, at each charge within 0.5 eV of the lowest in r²SCAN. HSE06's and rev-vdW-DF2's formation energies haven't been checked against measurements."], "members": [{"member": "PbTiO3 (P4mm)", "note": "The charge in mid-gap is 0 in r²SCAN, 0 in HSE06, +1 in rev-vdW-DF2. HSE06's value rests on elemental Ti and V, and a hybrid is poorly suited to a metal with partly filled d bands.", "r²SCAN": 2.06, "HSE06": 1.7, "rev-vdW-DF2": 2.09}, {"member": "TiO2 (P4_2/mnm)", "note": "The charge in mid-gap is +1 in r²SCAN, 0 in HSE06, +1 in rev-vdW-DF2. HSE06's value rests on elemental Ti and V, and a hybrid is poorly suited to a metal with partly filled d bands. It was also given starting structures that our other runs suggested, which other members may have lacked.", "r²SCAN": 1.88, "HSE06": 1.82, "rev-vdW-DF2": 1.75}, {"member": "BaTiO3 (P4mm)", "note": "HSE06's value rests on elemental Ti and V, and a hybrid is poorly suited to a metal with partly filled d bands. The host is probably unstable at 0 K.", "r²SCAN": 1.55, "HSE06": 1.62, "rev-vdW-DF2": 1.52}, {"member": "SrTiO3 (Pm-3m)", "note": "The host is probably unstable at 0 K. It was also given starting structures that our other runs suggested, which other members may have lacked.", "r²SCAN": 1.59, "rev-vdW-DF2": 1.5}, {"member": "TiO2 (I4_1/amd)", "note": "HSE06's value rests on elemental Ti and V, and a hybrid is poorly suited to a metal with partly filled d bands. It was also given starting structures that our other runs suggested, which other members may have lacked.", "r²SCAN": 1.71, "HSE06": 1.84, "rev-vdW-DF2": 1.61}, {"member": "BaTiO3 (R3m)", "note": "HSE06's value rests on elemental Ti and V, and a hybrid is poorly suited to a metal with partly filled d bands.", "r²SCAN": 1.69, "HSE06": 1.83, "rev-vdW-DF2": 1.65}, {"member": "Pb2ZrTiO6 (R3m)", "r²SCAN": 2.21, "rev-vdW-DF2": 2.14}], "agreement": {"margin": 0.1, "all methods": {"on_each_member's_sign": {"agree": 7, "disagree": 0}, "on_each_pair's_order": {"agree": 10, "disagree": 3, "too_close_to_tell": 8}}, "rev-vdW-DF2 against r²SCAN": {"on_each_member's_sign": {"agree": 7, "disagree": 0}, "on_each_pair's_order": {"agree": 15, "disagree": 0, "too_close_to_tell": 6}, "mean_difference": -0.0614, "mean_absolute_difference_as_percent_of_the_mean_size": 3.9, "mean_absolute_difference_in_changes_between_members_as_percent_of_their_mean_size": 21.5}, "HSE06 against r²SCAN": {"on_each_member's_sign": {"agree": 5, "disagree": 0}, "on_each_pair's_order": {"agree": 3, "disagree": 3, "too_close_to_tell": 4}, "mean_difference": -0.016, "mean_absolute_difference_as_percent_of_the_mean_size": 8.5, "mean_absolute_difference_in_changes_between_members_as_percent_of_their_mean_size": 98.3}}}]}